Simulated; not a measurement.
{"material": "amorphous Dy₂Ti₂O₇ on Ge₇Sn", "family": "amorphous insulators on silicon, germanium and other cubic channels", "design": {"channel": "Ge7Sn", "host": "Dy", "guest": "Ti", "share": 0.5, "nitrogen": 0}, "what": "one periodic stack of amorphous Dy₂Ti₂O₇ and Ge₇Sn(001), with two interfaces", "formula": "Dy24Sn12Ti24Ge76O100", "method": "A stack is periodic, with two abrupt interfaces on Ge₇Sn(001), and has no native oxide, interlayer, hydrogen or fixed charge. The insulator has just enough extra anions to take the electrons of the faces' cut bonds. The channel is an unstrained, ordered cell of eight atoms, and not a random alloy. The insulator was melted and quenched between the faces by the learned potential PET-MAD, with every mass set to 25 u, under restraints that keep the channel whole, its back bonds free of anions, the anions apart and the film unpolarised. Then r²SCAN relaxed it for up to about eight steps at one k-point, with the channel's inner planes held, and lined up the two sides by the potentials at their atoms. The insulator's edges are medians over 6 cells of the glass alone, which PET-MAD quenched and r²SCAN relaxed. They are from PBE0 with 1/ε∞ of exact exchange, in one snapshot of PET-MAD's zero-point and 300 K vibrations. The channel's edges are HSE06's at r²SCAN's lattice, with the valence edge raised as spin–orbit coupling raises r²SCAN's. The code is our DFT code, but for the channel's lattice and spin–orbit shift and the glass's ε∞, which are VASP's.", "check_against_measurements": {"summary": "This method failed its check, against internal photoemission from one group on 12 channels and photoemission from seven groups on silicon. Between channels, a change in the insulator's conduction edge over the channel's valence edge was 0.68 eV off (root mean square), where 0.5 was allowed and predicting no change gives 0.70. A change of insulator was 0.69 eV off for electrons, against 0.64, and 0.87 for holes, against 0.92. Without silica, both were about twice as far off as predicting no change. Against internal photoemission, the conduction edges of insulators other than silica lay 0.5 eV too low on silicon, on average, and 0.5 eV too high on germanium. Barriers for holes were 0.7 eV too high on average, and Al₂O₃'s and HfO₂'s on silicon 0.9 to 2.3 eV too high. Nine of the alloy channels weren't compared, SiGe among them. The channel's gap, which the barrier for electrons subtracts, is unchecked, as are the density, the permittivity and the bonds.", "properties": {}}, "known_limit": "Where our DFT code holds a lanthanide's 4f shell in the core, it uses pslibrary's PAW files with an added f projector. That projector was set by agreement with VASP, so a repeat in VASP isn't wholly independent.", "caveats": ["The potential feels no long-range field, and it sets where the ions near the interface end up, and so the interface's dipole. Melting eight pairs again in r²SCAN moved their mean barriers by up to 0.7 eV, and the standard errors leave that out.", "A stack has a gap if r²SCAN gives it over 0.3 eV at its one k-point. The others are averaged in, and the mean is unsound if they are the majority.", "The learned potential treated Dy as Y. DFT has Dy with its 4f shell in the core, so the edges leave out any 4f levels.", "By our own rule, a cell is partly crystallised if its cations' strongest Bragg peak is over half a perfect crystal's. Glassy ones have 0.15 to 0.4 of it, and some lie between.", "The hybrid's gaps of these glasses can miss those of real films by about 2 eV either way. Silica's is 9.9 eV against a measured 8.9 (Afanas'ev and Stesmans, 2000)."], "caution": "Some of these results are doubtful; see the notes after them.", "this_stack": {"electron_barrier_ev": 1.75, "hole_barrier_ev": 3.35, "r2scan_gap_at_one_k_point_ev": 0.433}, "mean_of_all_stacks": {"electron_barrier_ev": 2.353, "hole_barrier_ev": 2.746, "percent_with_a_gap": 90.0}, "partly_crystallised": false, "strongest_bragg_peak_of_the_cations": 0.199, "mean_atom_of_the_channel_faces": {"bonds_to_insulator_anions": 2.125, "bonds_to_insulator_cations": 0.062, "bonds_along_the_face": 0.0, "share_with_under_four_bonds": 0.0}, "largest_force_left_ev_angstrom": 0.119, "quench_ps": 14.1, "structure_from_learned_potential": {"lattice_angstrom": [[11.592, 0.0, 0.0], [0.0, 11.592, 0.0], [0.0, 0.0, 31.974]], "sites_fractional": [["Ge", 0.0031, 0.9741, 0.4551], ["Ge", 0.2448, 0.2803, 0.4506], ["Ge", 0.985, 0.5319, 0.4781], ["Ge", 0.2761, 0.795, 0.4551], ["Ge", 0.5202, 0.0151, 0.4669], ["Ge", 0.7135, 0.2408, 0.464], ["Ge", 0.4731, 0.4755, 0.4573], ["Ge", 0.7766, 0.7871, 0.4514], ["Ge", 0.1078, 0.398, 0.4104], ["Sn", 0.3764, 0.1263, 0.4125], ["Ge", 0.1289, 0.8728, 0.4052], ["Sn", 0.3816, 0.6366, 0.4094], ["Ge", 0.6201, 0.3729, 0.4121], ["Sn", 0.8816, 0.1379, 0.4175], ["Ge", 0.6274, 0.8905, 0.4111], ["Sn", 0.8833, 0.62, 0.4095], ["Ge", 0.0062, 0.2596, 0.3644], ["Ge", 0.249, 0.9999, 0.3627], ["Ge", 0.0061, 0.7514, 0.3613], ["Ge", 0.2461, 0.5013, 0.3638], ["Ge", 0.5041, 0.2524, 0.3633], ["Ge", 0.7538, 0.0083, 0.3654], ["Ge", 0.5121, 0.7627, 0.3634], ["Ge", 0.7437, 0.494, 0.3648], ["Ge", 0.125, 0.125, 0.3187], ["Ge", 0.375, 0.375, 0.3187], ["Ge", 0.125, 0.625, 0.3187], ["Ge", 0.375, 0.875, 0.3187], ["Ge", 0.625, 0.125, 0.3187], ["Ge", 0.875, 0.375, 0.3187], ["Ge", 0.625, 0.625, 0.3187], ["Ge", 0.875, 0.875, 0.3187], ["Ge", 0.0041, 0.9959, 0.2749], ["Ge", 0.2459, 0.2541, 0.2749], ["Ge", 0.0041, 0.4959, 0.2749], ["Ge", 0.2459, 0.7541, 0.2749], ["Ge", 0.5041, 0.9959, 0.2749], ["Ge", 0.7459, 0.2541, 0.2749], ["Ge", 0.5041, 0.4959, 0.2749], ["Ge", 0.7459, 0.7541, 0.2749], ["Ge", 0.125, 0.375, 0.2281], ["Sn", 0.375, 0.125, 0.2281], ["Ge", 0.125, 0.875, 0.2281], ["Sn", 0.375, 0.625, 0.2281], ["Ge", 0.625, 0.375, 0.2281], ["Sn", 0.875, 0.125, 0.2281], ["Ge", 0.625, 0.875, 0.2281], ["Sn", 0.875, 0.625, 0.2281], ["Ge", 0.0041, 0.2541, 0.1813], ["Ge", 0.2459, 0.9959, 0.1813], ["Ge", 0.0041, 0.7541, 0.1813], ["Ge", 0.2459, 0.4959, 0.1813], ["Ge", 0.5041, 0.2541, 0.1813], ["Ge", 0.7459, 0.9959, 0.1813], ["Ge", 0.5041, 0.7541, 0.1813], ["Ge", 0.7459, 0.4959, 0.1813], ["Ge", 0.125, 0.125, 0.1375], ["Ge", 0.375, 0.375, 0.1375], ["Ge", 0.125, 0.625, 0.1375], ["Ge", 0.375, 0.875, 0.1375], ["Ge", 0.625, 0.125, 0.1375], ["Ge", 0.875, 0.375, 0.1375], ["Ge", 0.625, 0.625, 0.1375], ["Ge", 0.875, 0.875, 0.1375], ["Ge", 0.0003, 0.0039, 0.0923], ["Ge", 0.2492, 0.2475, 0.0916], ["Ge", 0.0067, 0.4944, 0.0901], ["Ge", 0.2402, 0.7583, 0.09], ["Ge", 0.506, 0.9925, 0.0921], ["Ge", 0.7415, 0.2583, 0.0928], ["Ge", 0.4921, 0.5094, 0.0949], ["Ge", 0.7612, 0.7411, 0.094], ["Ge", 0.1202, 0.36, 0.0443], ["Sn", 0.3749, 0.1144, 0.0418], ["Ge", 0.1162, 0.8839, 0.0429], ["Sn", 0.3806, 0.642, 0.0415], ["Ge", 0.6048, 0.3794, 0.0519], ["Sn", 0.8923, 0.1545, 0.0449], ["Ge", 0.6447, 0.8715, 0.0525], ["Sn", 0.8899, 0.63, 0.0374], ["Ge", 0.0258, 0.2285, 0.9771], ["Ge", 0.2222, 0.0104, 0.9916], ["Ge", 0.9747, 0.8098, 0.9874], ["Ge", 0.2704, 0.4711, 0.0046], ["Ge", 0.4812, 0.2745, 0.9992], ["Ge", 0.7688, 0.9936, 0.0084], ["Ge", 0.5523, 0.748, 0.9986], ["Ge", 0.7124, 0.5107, 0.0071], ["O", 0.7469, 0.4237, 0.9617], ["O", 0.2053, 0.5012, 0.6394], ["Dy", 0.8127, 0.4363, 0.8202], ["Ti", 0.4516, 0.9038, 0.6357], ["Dy", 0.0637, 0.464, 0.5899], ["O", 0.7362, 0.9272, 0.6018], ["O", 0.6294, 0.5595, 0.6443], ["Dy", 0.6417, 0.3464, 0.6503], ["O", 0.5967, 0.2313, 0.7815], ["Dy", 0.0872, 0.7937, 0.5387], ["O", 0.1263, 0.6921, 0.8604], ["O", 0.6908, 0.681, 0.7556], ["O", 0.8041, 0.7123, 0.6561], ["Ti", 0.8372, 0.6647, 0.5377], ["O", 0.6214, 0.6166, 0.9818], ["O", 0.4671, 0.4779, 0.7874], ["O", 0.1171, 0.3967, 0.7974], ["O", 0.7259, 0.053, 0.8115], ["Dy", 0.6246, 0.7041, 0.6904], ["O", 0.1293, 0.7157, 0.6995], ["Dy", 0.108, 0.6224, 0.9232], ["O", 0.1011, 0.0923, 0.9747], ["Dy", 0.2887, 0.7585, 0.8232], ["O", 0.7124, 0.4261, 0.5864], ["Dy", 0.5715, 0.6961, 0.885], ["O", 0.9048, 0.2042, 0.9422], ["O", 0.1338, 0.4706, 0.877], ["O", 0.5566, 0.8171, 0.9487], ["O", 0.4786, 0.8042, 0.5941], ["O", 0.3829, 0.0628, 0.8375], ["Ti", 0.2719, 0.6277, 0.6178], ["Ti", 0.1034, 0.5447, 0.8277], ["O", 0.7398, 0.6055, 0.8949], ["O", 0.3011, 0.9531, 0.6545], ["O", 0.8071, 0.3895, 0.7519], ["O", 0.4967, 0.3377, 0.5956], ["O", 0.7032, 0.6599, 0.5751], ["O", 0.7081, 0.1875, 0.6142], ["Dy", 0.2667, 0.3697, 0.9108], ["O", 0.3388, 0.3969, 0.4727], ["Dy", 0.556, 0.5324, 0.5755], ["O", 0.9311, 0.2624, 0.808], ["O", 0.8105, 0.4383, 0.6632], ["O", 0.6729, 0.872, 0.8809], ["Ti", 0.7912, 0.9777, 0.8542], ["O", 0.2752, 0.9536, 0.9439], ["O", 0.8896, 0.5458, 0.575], ["Dy", 0.5724, 0.1598, 0.5644], ["O", 0.3424, 0.7159, 0.6598], ["O", 0.3767, 0.576, 0.5825], ["Ti", 0.8935, 0.4599, 0.7127], ["O", 0.0389, 0.7998, 0.9367], ["O", 0.3433, 0.9158, 0.4799], ["O", 0.0697, 0.8136, 0.7921], ["Ti", 0.1233, 0.8373, 0.7401], ["Dy", 0.7835, 0.178, 0.7618], ["O", 0.3927, 0.8042, 0.8828], ["O", 0.8518, 0.8967, 0.976], ["O", 0.8632, 0.8446, 0.8342], ["O", 0.2401, 0.5275, 0.9539], ["O", 0.5465, 0.984, 0.5216], ["Ti", 0.519, 0.4226, 0.8416], ["O", 0.4933, 0.7133, 0.8182], ["O", 0.2153, 0.9234, 0.8558], ["O", 0.9605, 0.0192, 0.5779], ["O", 0.1196, 0.0907, 0.6378], ["O", 0.9764, 0.5797, 0.6451], ["Dy", 0.5648, 0.1365, 0.8415], ["O", 0.3728, 0.3069, 0.8325], ["O", 0.9485, 0.8392, 0.7223], ["Dy", 0.2959, 0.4207, 0.7703], ["O", 0.9443, 0.5723, 0.814], ["O", 0.7234, 0.7428, 0.5021], ["Ti", 0.277, 0.1753, 0.8314], ["Ti", 0.1705, 0.3789, 0.6777], ["O", 0.8763, 0.8937, 0.4697], ["Dy", 0.7173, 0.2476, 0.9269], ["Dy", 0.6845, 0.0379, 0.6595], ["Ti", 0.1573, 0.9451, 0.6287], ["O", 0.7003, 0.0849, 0.8909], ["O", 0.0898, 0.4796, 0.5133], ["O", 0.8407, 0.4923, 0.5009], ["Dy", 0.256, 0.1179, 0.6952], ["O", 0.1963, 0.2046, 0.8776], ["O", 0.1637, 0.1659, 0.7904], ["Ti", 0.3406, 0.9465, 0.8914], ["O", 0.9169, 0.6135, 0.7242], ["Dy", 0.277, 0.5308, 0.5228], ["Ti", 0.5554, 0.6171, 0.7816], ["Ti", 0.613, 0.9636, 0.9239], ["Ti", 0.9372, 0.006, 0.7099], ["O", 0.5655, 0.8771, 0.6746], ["Dy", 0.257, 0.0429, 0.5231], ["O", 0.2011, 0.9204, 0.5753], ["O", 0.8571, 0.3762, 0.8844], ["O", 0.1592, 0.647, 0.5781], ["O", 0.5221, 0.0334, 0.6161], ["O", 0.1189, 0.9821, 0.7171], ["Ti", 0.056, 0.2687, 0.7684], ["O", 0.4595, 0.5074, 0.8812], ["O", 0.2111, 0.2866, 0.7254], ["O", 0.9685, 0.6764, 0.5018], ["O", 0.5909, 0.1562, 0.4781], ["O", 0.2635, 0.5199, 0.7144], ["O", 0.4912, 0.5246, 0.5096], ["Ti", 0.7932, 0.5748, 0.6258], ["O", 0.9649, 0.1563, 0.7324], ["O", 0.6189, 0.3094, 0.8642], ["Dy", 0.6275, 0.8417, 0.5573], ["O", 0.1025, 0.3119, 0.9398], ["O", 0.885, 0.0282, 0.6552], ["Ti", 0.8181, 0.3897, 0.5468], ["O", 0.2219, 0.7094, 0.4974], ["O", 0.5059, 0.3579, 0.6998], ["O", 0.6445, 0.5268, 0.8232], ["O", 0.9027, 0.7871, 0.5657], ["O", 0.4844, 0.0271, 0.9049], ["O", 0.9363, 0.0405, 0.869], ["O", 0.9493, 0.5619, 0.945], ["O", 0.2821, 0.2729, 0.6489], ["O", 0.4693, 0.653, 0.7297], ["Ti", 0.977, 0.7043, 0.6773], ["O", 0.0305, 0.3888, 0.7189], ["Ti", 0.5317, 0.2311, 0.7286], ["Dy", 0.8768, 0.7349, 0.7786], ["O", 0.6695, 0.1974, 0.7003], ["O", 0.5496, 0.2573, 0.9521], ["Ti", 0.3401, 0.2912, 0.595], ["O", 0.2381, 0.5846, 0.8009], ["O", 0.2428, 0.3821, 0.5666], ["O", 0.2792, 0.7923, 0.7523], ["O", 0.7923, 0.0087, 0.7278], ["O", 0.3698, 0.1617, 0.5637], ["Dy", 0.038, 0.8707, 0.8646], ["Dy", 0.9553, 0.1802, 0.6167], ["O", 0.4254, 0.1215, 0.7205], ["O", 0.7281, 0.2801, 0.5186], ["O", 0.3575, 0.3577, 0.9793], ["O", 0.1961, 0.1908, 0.4904], ["Dy", 0.9981, 0.227, 0.8804], ["O", 0.0264, 0.8416, 0.6369], ["O", 0.6693, 0.0461, 0.9706], ["Ti", 0.8274, 0.5038, 0.9199], ["Ti", 0.3125, 0.6687, 0.7137], ["Ti", 0.8938, 0.9102, 0.6057], ["O", 0.0596, 0.3292, 0.6413], ["O", 0.9397, 0.3151, 0.5677], ["O", 0.0912, 0.9562, 0.5]]}, "structure_after_r2scan": {"lattice_angstrom": [[11.592, 0.0, 0.0], [0.0, 11.592, 0.0], [0.0, 0.0, 31.974]], "sites_fractional": [["Ge", 0.9994, 0.9712, 0.4543], ["Ge", 0.2398, 0.2769, 0.45], ["Ge", 0.9767, 0.5376, 0.4778], ["Ge", 0.2678, 0.7844, 0.453], ["Ge", 0.5144, 0.0144, 0.4656], ["Ge", 0.7135, 0.2344, 0.4618], ["Ge", 0.4689, 0.4739, 0.457], ["Ge", 0.7701, 0.7923, 0.453], ["Ge", 0.1044, 0.3984, 0.4101], ["Sn", 0.3731, 0.1275, 0.4128], ["Ge", 0.1228, 0.869, 0.4047], ["Sn", 0.3817, 0.6334, 0.4086], ["Ge", 0.615, 0.3678, 0.4124], ["Sn", 0.8841, 0.1378, 0.4168], ["Ge", 0.6238, 0.8924, 0.4113], ["Sn", 0.8725, 0.6253, 0.4109], ["Ge", 0.0078, 0.2609, 0.3632], ["Ge", 0.2476, 0.9968, 0.3628], ["Ge", 0.0023, 0.7475, 0.3608], ["Ge", 0.2449, 0.498, 0.3634], ["Ge", 0.5018, 0.249, 0.3625], ["Ge", 0.7538, 0.0071, 0.3652], ["Ge", 0.5122, 0.7618, 0.3628], ["Ge", 0.7414, 0.4912, 0.365], ["Ge", 0.125, 0.125, 0.3187], ["Ge", 0.375, 0.375, 0.3187], ["Ge", 0.125, 0.625, 0.3187], ["Ge", 0.375, 0.875, 0.3187], ["Ge", 0.625, 0.125, 0.3187], ["Ge", 0.875, 0.375, 0.3187], ["Ge", 0.625, 0.625, 0.3187], ["Ge", 0.875, 0.875, 0.3187], ["Ge", 0.0041, 0.9959, 0.2749], ["Ge", 0.2459, 0.2541, 0.2749], ["Ge", 0.0041, 0.4959, 0.2749], ["Ge", 0.2459, 0.7541, 0.2749], ["Ge", 0.5041, 0.9959, 0.2749], ["Ge", 0.7459, 0.2541, 0.2749], ["Ge", 0.5041, 0.4959, 0.2749], ["Ge", 0.7459, 0.7541, 0.2749], ["Ge", 0.125, 0.375, 0.2281], ["Sn", 0.375, 0.125, 0.2281], ["Ge", 0.125, 0.875, 0.2281], ["Sn", 0.375, 0.625, 0.2281], ["Ge", 0.625, 0.375, 0.2281], ["Sn", 0.875, 0.125, 0.2281], ["Ge", 0.625, 0.875, 0.2281], ["Sn", 0.875, 0.625, 0.2281], ["Ge", 0.0041, 0.2541, 0.1813], ["Ge", 0.2459, 0.9959, 0.1813], ["Ge", 0.0041, 0.7541, 0.1813], ["Ge", 0.2459, 0.4959, 0.1813], ["Ge", 0.5041, 0.2541, 0.1813], ["Ge", 0.7459, 0.9959, 0.1813], ["Ge", 0.5041, 0.7541, 0.1813], ["Ge", 0.7459, 0.4959, 0.1813], ["Ge", 0.125, 0.125, 0.1375], ["Ge", 0.375, 0.375, 0.1375], ["Ge", 0.125, 0.625, 0.1375], ["Ge", 0.375, 0.875, 0.1375], ["Ge", 0.625, 0.125, 0.1375], ["Ge", 0.875, 0.375, 0.1375], ["Ge", 0.625, 0.625, 0.1375], ["Ge", 0.875, 0.875, 0.1375], ["Ge", 0.9996, 0.0043, 0.0927], ["Ge", 0.2465, 0.2489, 0.0923], ["Ge", 0.0069, 0.4935, 0.0904], ["Ge", 0.2397, 0.7576, 0.0907], ["Ge", 0.5029, 0.9928, 0.0926], ["Ge", 0.7402, 0.259, 0.0934], ["Ge", 0.4922, 0.5098, 0.0954], ["Ge", 0.7591, 0.7414, 0.0938], ["Ge", 0.1152, 0.3561, 0.0445], ["Sn", 0.368, 0.1122, 0.0424], ["Ge", 0.1133, 0.8815, 0.044], ["Sn", 0.3758, 0.6379, 0.0413], ["Ge", 0.6022, 0.3783, 0.0524], ["Sn", 0.8803, 0.1451, 0.0446], ["Ge", 0.6359, 0.8675, 0.053], ["Sn", 0.8845, 0.6235, 0.0371], ["Ge", 0.011, 0.2198, 0.9806], ["Ge", 0.214, 0.0074, 0.9931], ["Ge", 0.9712, 0.8031, 0.9904], ["Ge", 0.2636, 0.4667, 0.0071], ["Ge", 0.4746, 0.2731, 0.0021], ["Ge", 0.7604, 0.9842, 0.0093], ["Ge", 0.546, 0.743, 0.9996], ["Ge", 0.7072, 0.5066, 0.0066], ["O", 0.7338, 0.4183, 0.9606], ["O", 0.2052, 0.4927, 0.6397], ["Dy", 0.8124, 0.4271, 0.8175], ["Ti", 0.4477, 0.8829, 0.6349], ["Dy", 0.0589, 0.4593, 0.5908], ["O", 0.7384, 0.9185, 0.6026], ["O", 0.623, 0.5532, 0.6442], ["Dy", 0.6347, 0.339, 0.6481], ["O", 0.5874, 0.2193, 0.7805], ["Dy", 0.0854, 0.789, 0.5375], ["O", 0.116, 0.6852, 0.8624], ["O", 0.6863, 0.6702, 0.7564], ["O", 0.8007, 0.7003, 0.6587], ["Ti", 0.8322, 0.661, 0.5378], ["O", 0.619, 0.6151, 0.9818], ["O", 0.4518, 0.4708, 0.7895], ["O", 0.0984, 0.3933, 0.7981], ["O", 0.7185, 0.0432, 0.8112], ["Dy", 0.6171, 0.6939, 0.6918], ["O", 0.1273, 0.708, 0.7017], ["Dy", 0.0951, 0.6141, 0.9251], ["O", 0.0948, 0.0886, 0.975], ["Dy", 0.2751, 0.7532, 0.8245], ["O", 0.7019, 0.4212, 0.5847], ["Dy", 0.5593, 0.6906, 0.8872], ["O", 0.8919, 0.1946, 0.9436], ["O", 0.1232, 0.463, 0.8787], ["O", 0.5465, 0.8115, 0.9492], ["O", 0.4803, 0.7741, 0.5961], ["O", 0.37, 0.0583, 0.839], ["Ti", 0.2675, 0.6194, 0.6177], ["Ti", 0.093, 0.5389, 0.8298], ["O", 0.7258, 0.5967, 0.8911], ["O", 0.2985, 0.9411, 0.6533], ["O", 0.8074, 0.3794, 0.7494], ["O", 0.4875, 0.335, 0.5944], ["O", 0.6996, 0.6588, 0.576], ["O", 0.683, 0.1773, 0.6131], ["Dy", 0.2465, 0.3573, 0.9153], ["O", 0.3352, 0.3941, 0.4721], ["Dy", 0.5492, 0.535, 0.5748], ["O", 0.918, 0.2501, 0.8079], ["O", 0.8058, 0.4313, 0.6614], ["O", 0.6658, 0.8641, 0.8815], ["Ti", 0.7825, 0.9685, 0.8546], ["O", 0.2691, 0.9489, 0.9456], ["O", 0.8841, 0.543, 0.5775], ["Dy", 0.5571, 0.149, 0.5624], ["O", 0.3385, 0.7048, 0.6611], ["O", 0.3671, 0.5617, 0.5817], ["Ti", 0.8929, 0.4508, 0.7104], ["O", 0.0331, 0.793, 0.9391], ["O", 0.3339, 0.9091, 0.4753], ["O", 0.0694, 0.8072, 0.794], ["Ti", 0.1199, 0.8323, 0.7415], ["Dy", 0.7744, 0.1656, 0.7609], ["O", 0.3829, 0.8001, 0.8825], ["O", 0.8483, 0.8885, 0.9787], ["O", 0.858, 0.8371, 0.8346], ["O", 0.225, 0.5182, 0.9563], ["O", 0.5255, 0.9762, 0.5209], ["Ti", 0.5108, 0.4146, 0.8427], ["O", 0.491, 0.7007, 0.8197], ["O", 0.2037, 0.9171, 0.8575], ["O", 0.9639, 0.0127, 0.578], ["O", 0.1222, 0.0853, 0.6376], ["O", 0.9818, 0.5703, 0.6479], ["Dy", 0.5559, 0.1243, 0.8411], ["O", 0.3532, 0.3044, 0.8355], ["O", 0.9466, 0.8315, 0.7238], ["Dy", 0.2815, 0.4115, 0.7735], ["O", 0.9348, 0.57, 0.8155], ["O", 0.719, 0.749, 0.5044], ["Ti", 0.2636, 0.1712, 0.8346], ["Ti", 0.1716, 0.3706, 0.6786], ["O", 0.8687, 0.9002, 0.4703], ["Dy", 0.7047, 0.2371, 0.9277], ["Dy", 0.678, 0.0283, 0.6576], ["Ti", 0.1564, 0.9385, 0.6268], ["O", 0.6904, 0.077, 0.8901], ["O", 0.079, 0.4821, 0.5133], ["O", 0.8323, 0.5055, 0.5035], ["Dy", 0.254, 0.1099, 0.6939], ["O", 0.1819, 0.1937, 0.8812], ["O", 0.1534, 0.1656, 0.7929], ["Ti", 0.3305, 0.942, 0.8925], ["O", 0.917, 0.603, 0.7258], ["Dy", 0.2696, 0.5233, 0.5216], ["Ti", 0.5492, 0.6044, 0.7827], ["Ti", 0.6044, 0.9568, 0.9242], ["Ti", 0.9321, 0.9979, 0.7097], ["O", 0.5606, 0.867, 0.6745], ["Dy", 0.2566, 0.035, 0.52], ["O", 0.2011, 0.9149, 0.5737], ["O", 0.8432, 0.3655, 0.8829], ["O", 0.1539, 0.6426, 0.5792], ["O", 0.5218, 0.0016, 0.609], ["O", 0.117, 0.9772, 0.7186], ["Ti", 0.0424, 0.2608, 0.7695], ["O", 0.4644, 0.5096, 0.8815], ["O", 0.213, 0.2772, 0.7258], ["O", 0.962, 0.6822, 0.5011], ["O", 0.6015, 0.1436, 0.4824], ["O", 0.2576, 0.5103, 0.7165], ["O", 0.486, 0.5222, 0.5096], ["Ti", 0.7834, 0.5704, 0.6261], ["O", 0.9577, 0.1457, 0.733], ["O", 0.5979, 0.2936, 0.8665], ["Dy", 0.6194, 0.8427, 0.5588], ["O", 0.0845, 0.3054, 0.9422], ["O", 0.8811, 0.0274, 0.6548], ["Ti", 0.814, 0.3915, 0.5469], ["O", 0.2173, 0.7017, 0.497], ["O", 0.5032, 0.3499, 0.6984], ["O", 0.6398, 0.5014, 0.8192], ["O", 0.9063, 0.7795, 0.5678], ["O", 0.4757, 0.0212, 0.905], ["O", 0.9256, 0.0317, 0.8709], ["O", 0.9315, 0.5572, 0.942], ["O", 0.2806, 0.266, 0.6489], ["O", 0.4639, 0.6427, 0.7311], ["Ti", 0.9761, 0.6938, 0.6795], ["O", 0.0276, 0.3752, 0.7188], ["Ti", 0.5286, 0.2216, 0.7263], ["Dy", 0.87, 0.7274, 0.779], ["O", 0.6678, 0.1896, 0.6992], ["O", 0.5415, 0.2477, 0.9554], ["Ti", 0.3331, 0.2882, 0.5944], ["O", 0.2275, 0.5772, 0.8032], ["O", 0.2317, 0.3755, 0.566], ["O", 0.2755, 0.7836, 0.7538], ["O", 0.7861, 0.9973, 0.7266], ["O", 0.3621, 0.1557, 0.5649], ["Dy", 0.0278, 0.8626, 0.8677], ["Dy", 0.9612, 0.1733, 0.6161], ["O", 0.4291, 0.1085, 0.7137], ["O", 0.7399, 0.2863, 0.5134], ["O", 0.3502, 0.3539, 0.9813], ["O", 0.1964, 0.1895, 0.4916], ["Dy", 0.9842, 0.2166, 0.8837], ["O", 0.026, 0.8389, 0.6388], ["O", 0.6665, 0.0377, 0.9695], ["Ti", 0.8112, 0.4952, 0.9174], ["Ti", 0.3063, 0.6595, 0.7152], ["Ti", 0.896, 0.9034, 0.6057], ["O", 0.0597, 0.3222, 0.6419], ["O", 0.9332, 0.3138, 0.5699], ["O", 0.0889, 0.9523, 0.4991]]}, "definitions": "The barrier for holes is the channel's valence edge less the insulator's, and that for electrons is the insulator's conduction edge less the channel's. By our own rule, the glass's valence edge passes over one filled level for every 20 anions, which in oxides usually puts it 0.2 to 0.7 eV under the highest, and with nitrogen can put it further. Its conduction edge passes over up to as many empty levels that are spread over fewer than ten atoms.", "notes_on_the_results": {"caveats": ["The channel has next to no gap in this calculation, and any that the real one has would lower the barrier for electrons."]}, "run_times": ["r²SCAN and HSE06 on the channel's crystal in our DFT code (8 atoms): 55 s on 16 vCPUs (Intel Xeon).", "melt, quench and vibrations of the glass with PET-MAD, 6 runs (99 atoms): 981 to 2,025 s each on 4 vCPUs (AMD EPYC, Intel Xeon).", "r²SCAN relaxation of the glass in our DFT code, 6 runs (99 atoms): 337 to 877 s each on 16 vCPUs (Intel Xeon).", "levels of the glass in our DFT code, once with HSE06 and twice with dielectric-dependent PBE0, 6 runs (99 atoms): 221 to 530 s each on 16 vCPUs (AMD EPYC, Intel Xeon).", "melt and quench of the insulator on the channel with PET-MAD, 10 runs (236 atoms): 574 to 1,165 s each on 16 vCPUs (AMD EPYC, Intel Xeon).", "r²SCAN relaxation of the stack in our DFT code, 10 runs (236 atoms): 508 to 1,145 s each on 16 vCPUs (Intel Xeon)."]}